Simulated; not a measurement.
{"series": "Mo(acac)* → Mo(CH3C(O)CHC(CH2)O)* + H* (acac is acetylacetonate, C5H7O2), on the clean faces of conductors", "what_changes": "the face", "about": "These values are gathered from the members' own records, and the series may have further members that aren't given here. A pair of members is compared in the methods that have both. The methods disagree on it if two put it in opposite orders, each by more than any stated margin, and it's otherwise too close to tell if one is within that margin. Signs are counted likewise. A percentage is null where the mean size is within the margin. Agreement between methods doesn't show that they're right.", "quantities": [{"quantity": "the reaction's energy, in eV", "methods_and_checks": ["Plane-wave PAW DFT. rev-vdW-DF2 made the structures and vibrations, from starts that learned potentials proposed, and r²SCAN+rVV10, optB88-vdW and RPBE are single points on those structures. optB88-vdW is close kin to rev-vdW-DF2, so their agreement shows little, and RPBE has no dispersion, so it binds large fragments too weakly. A star marks what is adsorbed. Each fragment is alone in its cell on a clean face, where a film that grows is crowded and rough. Energies are electronic, with no zero-point energy unless they say so. Against 9 binding energies of H, O and small molecules on Ru, Rh and Ir, derived from measurements, the mean absolute error was 0.33 eV (29% of the mean size) in rev-vdW-DF2, 0.49 (43%) in r²SCAN+rVV10, 0.33 (29%) in optB88-vdW and 0.29 (25%) in RPBE. In rev-vdW-DF2, all of them were too strong. RPBE's error is mostly that of NH₃ and two alkanes, which it binds too weakly or not at all. In rev-vdW-DF2, 7 differences between them of over 0.2 eV (0.61 on average) were 25% off, and 100% had the right sign. So rev-vdW-DF2 missed our pass mark (0.2 eV and 25%, with differences under 50% off and 85% right in sign). Trends between faces are barely tested. No measured case had a halogen, a precursor or a large ligand, or was on Mo or a compound. In all 26 whole reactions that were checked against tabulated enthalpies (of metal halides, carbonyls and RuO₄), all four methods put the way from the gaseous precursor to the film too far uphill, by a mean 1.6 to 1.9 eV a molecule (47% to 57% of the mean size). Their spread doesn't show this error, and how it's shared among the steps is unknown."], "members": [{"member": "Mo(111)", "rev-vdW-DF2": -0.58, "r²SCAN+rVV10": -0.71, "optB88-vdW": -0.57, "RPBE": -0.37}, {"member": "Mo(321)", "rev-vdW-DF2": -0.7, "r²SCAN+rVV10": -0.8, "optB88-vdW": -0.55, "RPBE": -0.57}], "agreement": {"margin": 0.05, "all methods but RPBE": {"on_each_member's_sign": {"agree": 2, "disagree": 0}, "on_each_pair's_order": {"agree": 0, "disagree": 0, "too_close_to_tell": 1}}, "all methods": {"on_each_member's_sign": {"agree": 2, "disagree": 0}, "on_each_pair's_order": {"agree": 0, "disagree": 0, "too_close_to_tell": 1}}, "r²SCAN+rVV10 against rev-vdW-DF2": {"on_each_member's_sign": {"agree": 2, "disagree": 0}, "on_each_pair's_order": {"agree": 1, "disagree": 0}, "mean_difference": -0.115, "mean_absolute_difference_as_percent_of_the_mean_size": 18.0, "mean_absolute_difference_in_changes_between_members_as_percent_of_their_mean_size": 25.0}, "optB88-vdW against rev-vdW-DF2": {"on_each_member's_sign": {"agree": 2, "disagree": 0}, "on_each_pair's_order": {"agree": 0, "disagree": 0, "too_close_to_tell": 1}, "mean_difference": 0.08, "mean_absolute_difference_as_percent_of_the_mean_size": 12.5, "mean_absolute_difference_in_changes_between_members_as_percent_of_their_mean_size": 116.7}, "RPBE against rev-vdW-DF2": {"on_each_member's_sign": {"agree": 2, "disagree": 0}, "on_each_pair's_order": {"agree": 1, "disagree": 0}, "mean_difference": 0.17, "mean_absolute_difference_as_percent_of_the_mean_size": 26.6, "mean_absolute_difference_in_changes_between_members_as_percent_of_their_mean_size": 66.7}}}, {"quantity": "the barrier, as the rise from the reactants to the highest of them, the top and the products, in eV", "methods_and_checks": ["Plane-wave PAW DFT. rev-vdW-DF2 made the structures and vibrations, from starts that learned potentials proposed, and r²SCAN+rVV10, optB88-vdW and RPBE are single points on those structures. optB88-vdW is close kin to rev-vdW-DF2, so their agreement shows little, and RPBE has no dispersion, so it binds large fragments too weakly. A star marks what is adsorbed. Each fragment is alone in its cell on a clean face, where a film that grows is crowded and rough. Energies are electronic, with no zero-point energy unless they say so. Against 15 barriers of small molecules on Ru, Rh, Ir and NiAl, derived from measurements (three are those of functionals that match molecular beams, one of them RPBE), the mean absolute error was 0.41 eV (46% of the mean size) in rev-vdW-DF2, 0.50 (55%) in r²SCAN+rVV10, 0.35 (39%) in optB88-vdW and 0.16 (18%) in RPBE. On average rev-vdW-DF2 put the 7 from the gas 0.56 eV (77%) too low, the 5 splittings on the surface 0.29 eV (31%) too low and the 3 recombinations 0.28 eV (22%) too high. In rev-vdW-DF2, 29 differences between them of over 0.2 eV (0.87 on average) were 58% off, and 86% had the right sign. So rev-vdW-DF2 missed our pass mark (0.2 eV and 25%, with differences under 50% off and 85% right in sign). RPBE met it. Trends between faces are barely tested. No measured case had a halogen, a precursor or a large ligand, or was on Mo or a silicide. In all 26 whole reactions that were checked against tabulated enthalpies (of metal halides, carbonyls and RuO₄), all four methods put the way from the gaseous precursor to the film too far uphill, by a mean 1.6 to 1.9 eV a molecule (47% to 57% of the mean size). Their spread doesn't show this error, and how it's shared among the steps is unknown."], "members": [{"member": "Mo(111)", "rev-vdW-DF2": 0.46, "r²SCAN+rVV10": 0.44, "optB88-vdW": 0.52, "RPBE": 0.57}, {"member": "Mo(321)", "rev-vdW-DF2": 0.49, "r²SCAN+rVV10": 0.47, "optB88-vdW": 0.57, "RPBE": 0.46}], "agreement": {"margin": 0.05, "all methods but RPBE": {"on_each_member's_sign": {"agree": 2, "disagree": 0}, "on_each_pair's_order": {"agree": 0, "disagree": 0, "too_close_to_tell": 1}}, "all methods": {"on_each_member's_sign": {"agree": 2, "disagree": 0}, "on_each_pair's_order": {"agree": 0, "disagree": 0, "too_close_to_tell": 1}}, "r²SCAN+rVV10 against rev-vdW-DF2": {"on_each_member's_sign": {"agree": 2, "disagree": 0}, "on_each_pair's_order": {"agree": 0, "disagree": 0, "too_close_to_tell": 1}, "mean_difference": -0.02, "mean_absolute_difference_as_percent_of_the_mean_size": 4.2, "mean_absolute_difference_in_changes_between_members_as_percent_of_their_mean_size": null}, "optB88-vdW against rev-vdW-DF2": {"on_each_member's_sign": {"agree": 2, "disagree": 0}, "on_each_pair's_order": {"agree": 0, "disagree": 0, "too_close_to_tell": 1}, "mean_difference": 0.07, "mean_absolute_difference_as_percent_of_the_mean_size": 14.7, "mean_absolute_difference_in_changes_between_members_as_percent_of_their_mean_size": null}, "RPBE against rev-vdW-DF2": {"on_each_member's_sign": {"agree": 2, "disagree": 0}, "on_each_pair's_order": {"agree": 0, "disagree": 0, "too_close_to_tell": 1}, "mean_difference": 0.04, "mean_absolute_difference_as_percent_of_the_mean_size": 14.7, "mean_absolute_difference_in_changes_between_members_as_percent_of_their_mean_size": null}}}]}